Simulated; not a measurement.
{"formula": "YPd3P2", "space_group": "C2/m", "property": "orbital make-up of the electronic states", "method": {"name": "r²SCAN, with Löwdin's projections of the states", "program": "our DFT code", "known_error": "In our tests on 61 crystals, our DFT code and VASP agreed within 0.05 eV on a centre and 1 point on a share nine times in ten, but another choice of orbitals often changes a share by 10 to 60% of itself, and typically moves a centre by 0.1 eV, or by 0.3 for an early metal's d and 0.7 for a metal's p."}, "notes": ["Our DFT code projects the states on free atoms' orbitals, made orthogonal by Löwdin's method, and our own script averages over energy, so counts and shares are approximate.", "A shell's centre is the mean energy of the middle 80% of its filled states, over all its element's atoms, and its marks are the means around their 10% and 90% points. Its count includes its share of the bonds, so a formally empty shell has one too.", "Energies are from the Fermi level, and states are counted down to −12 eV, or −17 for Y 4d and P 3p. A shell may have gaps between its marks, so its centre is a mean and needn't be a level. Weight in a distant band can pull a mark far out, and the centre too.", "Densities of states are of both spins, and are converged to about 5%, except beside narrow peaks and in dips. Those at the Fermi level are averaged over about 0.1 eV, so beside a steep edge they take in its tail.", "The rest of the states lies in shells that aren't named, such as most elements' outer s, or in no orbital, as between the atoms. Most metals' empty p shells aren't projected on, so their neighbours' counts and shares take in part of that weight.", "The d shell of Y is wide enough to take in part of the neighbours' states, so its weight in the filled states and at the Fermi level can be too high."], "values": {"filled_shells": {"Y 4d": {"electrons_per_atom": 2.1, "centre_eV": -3.17, "lower_mark_eV": null, "upper_mark_eV": -0.5}, "Pd 4d": {"electrons_per_atom": 9.2, "centre_eV": -3.82, "lower_mark_eV": -6.1, "upper_mark_eV": -1.8}, "P 3p": {"electrons_per_atom": 3.7, "centre_eV": -4.52, "lower_mark_eV": -6.9, "upper_mark_eV": -0.9}}, "states_at_the_fermi_level_per_eV_per_atom": 0.34, "mean_states_per_eV_per_atom_in_ranges_from_the_fermi_level": {"−1.5 to 0 eV": 0.45, "−0.3 to 0 eV": 0.35, "0 to 0.3 eV": 0.34, "0 to 1.5 eV": 0.35}, "shares_at_the_fermi_level_percent": {"Pd 4d": 40, "P 3p": 34, "Y 4d": 18, "the rest": 8}, "states_at_the_fermi_level_per_eV_per_atom_of_its_element": {"Y 4d": 0.36, "Pd 4d": 0.27, "P 3p": 0.34}}, "structure": {"cell": {"a": 16.122, "b": 3.874, "c": 9.907, "beta": 107.16}, "sites": [["Y", "2a", 0, 0, 0], ["Y", "4i", 0.1465, 0, 0.7006], ["Pd", "2d", 0, 0.5, 0.5], ["Pd", "4i", 0.045, 0, 0.3289], ["Pd", "4i", 0.2326, 0, 0.3902], ["Pd", "4i", 0.3198, 0, 0.0357], ["Pd", "4i", 0.3672, 0, 0.7909], ["P", "4i", 0.2035, 0, 0.1377], ["P", "4i", 0.3672, 0, 0.5483], ["P", "4i", 0.4624, 0, 0.199]], "relaxed_in": "r²SCAN", "starting_structure": "a calculated one from the Alexandria database"}, "ground_state": {"method": "r²SCAN", "program": "our DFT code", "energy_above_hull_meV_per_atom": 25, "magnetic_order": "none"}, "notes_on_the_results": {"notes": ["Part of Y 4d lies far down, among the s bands, which pull its lower mark down to −8.7 eV, so that isn't given as a value.", "Within 1.5 eV of the Fermi level the density of states, per eV and atom and averaged over about 0.1 eV, is highest (0.53) at −1.45 eV. Within 1.5 eV of the Fermi level it is lowest (0.27) at +0.65 eV."]}, "run_times": {"this_property": ["Our DFT code, r²SCAN single point with density of states (18 atoms, 400 k-points, 2,268-point k-mesh for the density of states): 2.8 min on 16 vCPUs (AMD EPYC)."]}}